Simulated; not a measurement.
{"formula": "SrAu5Al2", "space_group": "Immm", "property": "Mössbauer parameters", "of": {"nucleus": "197Au"}, "method": {"name": "r²SCAN", "program": "dft", "known_error": "Those of linear gold(I) were 11 to 38% too small, and those of square-planar gold(III) up to 1.9 mm/s off, most of all where the measured one is near zero."}, "notes": ["Spin–orbit coupling is left out, which can move the gradients at and beside Au. In our tests it moved some heavy elements' by next to nothing, and Bi's in Bi₂Se₃ by over half.", "Where the asymmetry is near 1, the signs and Vzz's axis say little.", "The line was fitted to shifts from −1.47 to +2.45 mm/s, so one outside that range may be further off."], "values": {"sites": {"Au1": {"isomer_shift_mm_per_s": null, "quadrupole_splitting_mm_per_s": 1.95, "Vzz_1e21_V_per_m2": 16.1, "asymmetry": 0.95, "Vzz_axis": "along b"}, "Au2": {"isomer_shift_mm_per_s": null, "quadrupole_splitting_mm_per_s": -1.43, "Vzz_1e21_V_per_m2": -13.4, "asymmetry": 0.22, "Vzz_axis": "at 18° to its shortest bond (to Al)"}}}, "structure": {"cell": {"a": 4.24, "b": 7.03, "c": 10.906}, "sites": [["Sr", "2a", 0, 0, 0], ["Au", "2d", 0.5, 0, 0.5], ["Au", "8l", 0, 0.2026, 0.359], ["Al", "4j", 0.5, 0, 0.2644]], "relaxed_in": "r²SCAN", "starting_structure": "a calculated one from the Alexandria database"}, "ground_state": {"method": "r²SCAN", "program": "dft", "energy_above_hull_meV_per_atom": 44, "magnetic_order": "none"}, "notes_on_the_results": {"notes": ["The parameters are for atoms at rest. Velocities are for the γ ray of 77.3 keV. The splitting has the sign of eQVzz, for the ground level's tabulated quadrupole moment Q of +547 mb (Stone, IAEA, INDC(NDS)-0833, 2021). A site's number counts its element's sites in the structure's order.", "At Au1 the isomer shift comes out as +2.64 mm/s.", "At Au2 the isomer shift comes out as +3.91 mm/s.", "By Löwdin's projections in the DFT code, Au1's d orbitals hold 9.70 electrons, and dxy + dx²−y² − (dxz + dyz)/2 − dz² is −0.05, with z along the axis of Vzz; Au2's d orbitals hold 9.67 electrons, and dxy + dx²−y² − (dxz + dyz)/2 − dz² is +0.05, with z along the axis of Vzz. These counts move charge from anions to cations, so they compare only between sites with like neighbours, and to about 0.03 electron. A positive imbalance makes Vzz more positive, but uneven p orbitals, which aren't counted, often outweigh it.", "The isomer shift is against a source in Pt, from the density at the nucleus by a straight line that is fitted to the measured shifts of 12 sites. It misses those by nearly a fifth of their range, so the shift isn't given as a value."]}, "run_times": {"this_property": ["r²SCAN single point with electric field gradients (8 atoms, 2,400 k-points): 52 s on 4 vCPUs (Intel Xeon).", "r²SCAN single point with electric field gradients on a coarser k-mesh as a check (8 atoms, 1,215 k-points): 68 s on 4 vCPUs (Intel Xeon).", "r²SCAN single point (8 atoms, 540 k-points): 25 s on 4 vCPUs (AMD EPYC).", "Together these used 9.7 vCPU-minutes."]}}